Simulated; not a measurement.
{"formula": "CaEuNBr", "space_group": "R3m", "property": "effective masses", "method": {"name": "r²SCAN without spin–orbit coupling or phonons, as the bare bands' conductivity masses, averaged over each edge's carriers at 300 K", "program": "The DFT code and BoltzTraP2 26.3.1", "known_error": "We have no test on magnets or on bands as narrow as its holes', whose masses depend strongly on the functional, and whose real carriers often hop as small polarons."}, "notes": ["A carrier's mass is the harmonic mean over directions.", "The distance to the next band is the least at one k-point, among the states within 0.1 eV of the edge.", "A density-of-states mass is that of one band with both spins which would hold as many carriers.", "Spin–orbit coupling on its heavy atoms can change the masses markedly.", "The moments are held in their order, which a real crystal may have lost at 300 K. Another order, even of nearly the same energy, can halve or double a heavy mass.", "Values are capped at 50 mₑ. A heavier mass is only rough, and the interpolation's noise can make it far too light.", "r²SCAN puts europium's filled 4f states too high, so the holes here may be theirs where a real crystal's aren't.", "Coordinates of k are in the reciprocal axes of the conventional cell.", "The remaining notes are on the crystal's structure and ground state.", "r²SCAN can make the volume of a compound of divalent Eu 5% too small.", "r²SCAN puts europium's filled 4f states too high, so the real gap may be much wider than r²SCAN's.", "r²SCAN can choose the wrong magnetic order, or give one to a crystal that really has none."], "caution": "Some of these results are doubtful; see the notes after them.", "values": {"electron_mass_mₑ": 0.76, "electron_masses_by_direction_mₑ": {"in the ab plane": 0.65, "along c": 1.2}, "electron_density_of_states_mass_mₑ": 1.2, "effective_density_of_conduction_states_at_300_K_per_cm3": 3.1e+19, "conduction_bottom_at": "zone-boundary point k = (0, 0.5, 1)", "distance_to_the_next_conduction_band_of_its_spin_eV": 1.72, "distance_to_the_conduction_bottom_of_the_other_spin_eV": 0.31, "hole_mass_mₑ": "over 50", "hole_masses_by_direction_mₑ": {"in the ab plane": "over 50", "along c": "over 50"}, "hole_density_of_states_mass_mₑ": 42, "effective_density_of_valence_states_at_300_K_per_cm3": 6.8e+21, "valence_top_at": "near k = (0.21, 0, 0.71)", "distance_to_the_next_valence_band_of_its_spin_eV": 0.0, "distance_to_the_valence_top_of_the_other_spin_eV": 2.29}, "structure": {"cell": {"a": 3.744, "c": 21.244}, "sites": [["Ca", "3a", 0, 0, 0], ["Eu", "3a", 0, 0, 0.4534], ["N", "3a", 0, 0, 0.7257], ["Br", "3a", 0, 0, 0.2322]], "relaxed_in": "r²SCAN", "starting_structure": "a calculated one from the Open Quantum Materials Database"}, "ground_state": {"method": "r²SCAN", "program": "dft", "energy_above_hull_meV_per_atom": 9, "magnetic_order": "ferromagnetic"}, "notes_on_the_results": {"notes": ["Holes, whose edge lies at a point near k = (0.21, 0, 0.71): 75 mₑ in the ab plane and 170 along c, with a harmonic mean of 92. Their density-of-states mass, that of one band with both spins which would hold as many carriers as all their valleys do, is 42.0 mₑ. At the edge's own wavevector, the next band of its spin lies 0.07 eV lower. Among the states within 0.1 eV of the edge, that vertical distance falls to zero. The other spin's edge lies about 2.29 eV lower.", "HSE06 puts the valence top near k = (0.22, 0.24, 1.2), so the holes' masses may differ from these.", "The gap of these bands, 0.17 eV, is well under HSE06's, 1.46, so their edges may be other states than the real ones, or have other shapes.", "The remaining notes are on the crystal's structure and ground state.", "Another structure of this formula, one from OQMD in space group P-3m1, lies 6 meV per atom below the crystal."]}, "run_times": {"this_property": ["r²SCAN single point with band energies, 4 runs (4 atoms, 512 k-points, spin-polarised): from 24 s (bands at 80 k-points) to 42 s (bands at 234 k-points) on 4 vCPUs (Intel Xeon), summing to 2.2 min.", "r²SCAN single point with band energies, 2 runs (4 atoms, 512 k-points, bands at 320 k-points, spin-polarised): 21 to 26 s each on 16 vCPUs (Intel Xeon).", "BoltzTraP2, band interpolation and Boltzmann transport (4 atoms, 9 bands, 526 irreducible k-points): 19 s on 4 vCPUs (Intel Xeon).", "Together these used 23 vCPU-minutes."]}}